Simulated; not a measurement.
{"material": "amorphous Ge₂₃Si₁₀S₆₇", "family": "selector and phase-change alloys", "design": {"base": "S", "second": "Ge", "second_percent": 23, "third": "Si", "third_percent": 10, "fourth": null, "fourth_percent": 0}, "nominal_atomic_percent": {"Ge": 23.0, "S": 67.0, "Si": 10.0}, "method": "One cell of this glass, which learned potentials quenched from the melt and DFT then relaxed. One cell's values scatter about the glass's. The melts were cooled under a load, which was chosen to bring six trial glasses near their measured densities. So fast a quench leaves more disorder than a real glass has, and the composition may really crystallise or unmix. VASP then calculated the cells in r²SCAN+rVV10 at one k-point, without spin. A cell counts as relaxed if no force is over 0.15 eV/Å. A learned potential proposes how the ions follow a strain or a field, and directions in which it slides are pinned. That can leave one cell's modulus a fifth too high. The moduli are Voigt's averages, an upper bound. Neighbours are counted within 0.4 Å of the sum of their covalent radii but not across four-membered rings, and their means are over the atoms. The mean bond length averages each kind of bond's median. The formation energy is from the elements' crystals and molecules, whose runs had their own cutoff and k-meshes, with no correction. The electrons' responses are plain r²SCAN's. The spectrum is of independent electrons on a finer mesh, with the empty bands raised by HSE06's shift. Tauc's line is fitted where α is 100,000 to 400,000 per cm. The index is at 1550 nm, from that spectrum alone. The index leaves out the defects' absorption, below the Tauc gap or under 0.25 eV in r²SCAN. A nearly gapless cell's index can be a fifth from the others'.", "check_against_measurements": {"summary": "Against measurements on chalcogenide films and glasses, this method's mean error, and its root-mean-square error in a change, were: density 3% low and 4% (32 cases, and 1 with no value); Young's modulus 14% low and 20% (32 cases); index 7% high and 11% (18 cases); dielectric constant κ 4% high and 24% (8 cases, and 2 with no value); Tauc gap 22% low and 29% (27 cases). Over amorphous materials of all sorts, they were 1% high and 2% for 50 bond lengths, and 1% high and 13% for 53 coordination numbers. Between like materials the Tauc gap did no better than predicting no change. There were too few cases to judge dielectric constant κ. No formation energy or thermal conductivity was compared.", "properties": {"density": {"bar": "met", "least_change_taken_as_resolved": "10%"}, "Young's modulus": {"bar": "missed, with an error in a change of 20%, against a bar of 13% and 44% for predicting no change", "least_change_taken_as_resolved": "22%"}, "refractive index": {"bar": "missed, with an error in a change of 11%, against a bar of 3.5% and 22% for predicting no change", "least_change_taken_as_resolved": "13%"}, "mean bond length": {"bar": "missed, with an error in a change of 2.7% among films, against a bar of 2% and 22% for predicting no change", "least_change_taken_as_resolved": "4%"}, "mean coordination number": {"bar": "missed, with an error in a change of 13% (15% among films), against a bar of 10% and 69% for predicting no change", "least_change_taken_as_resolved": "17%"}}, "failed": {"Tauc gap, between like materials": "an error in a change of 29%, against a bar of 9% and 24% for predicting no change"}}, "atoms_in_the_cell": {"Ge": 23, "S": 67, "Si": 10}, "density_g_per_cm3": 2.338, "youngs_modulus_gpa": 12.063, "mean_coordination": 2.66, "mean_bond_length_angstrom": 2.203, "formation_energy_ev_per_atom": -0.393, "static_dielectric_constant": 5.395, "refractive_index": 1.956, "tauc_gap_ev": 2.44, "bulk_modulus_gpa": 8.922, "shear_modulus_gpa": 4.732, "electronic_dielectric_constant": 3.864, "hse06_gap_between_levels_at_gamma_ev": 2.819, "failures": [], "structure_from_the_learned_potential": {"cubic_cell_side_angstrom": 14.158, "positions_angstrom": {"Ge": [[5.759, 0.142, 3.703], [9.122, 8.302, 9.445], [5.342, 11.142, 4.884], [12.717, 11.709, 0.766], [10.665, 11.215, 8.47], [13.445, 8.551, 4.961], [11.122, 7.052, 3.635], [6.826, 0.031, 12.848], [1.194, 3.645, 4.186], [12.412, 13.853, 7.404], [10.23, 4.281, 11.264], [6.676, 6.877, 0.586], [6.72, 8.131, 12.01], [3.809, 8.701, 6.728], [14.119, 12.309, 13.047], [12.375, 2.103, 5.133], [3.609, 12.325, 12.67], [4.155, 11.489, 1.812], [11.611, 8.144, 7.202], [8.536, 13.973, 1.653], [11.057, 6.997, 12.092], [8.643, 1.909, 11.461], [4.605, 3.453, 4.489]], "S": [[3.303, 8.223, 10.935], [7.728, 5.075, 1.398], [2.799, 8.31, 4.78], [1.11, 6.086, 9.235], [2.14, 10.584, 2.215], [6.282, 10.277, 11.367], [13.514, 0.233, 5.557], [10.243, 0.715, 0.558], [1.885, 13.12, 13.827], [4.725, 1.378, 5.244], [11.473, 2.167, 3.117], [10.091, 8.076, 1.933], [0.178, 10.583, 5.074], [2.462, 9.916, 8.015], [6.714, 12.847, 5.136], [13.84, 10.806, 11.413], [5.744, 10.371, 2.849], [10.802, 2.26, 11.941], [6.414, 4.737, 4.848], [9.519, 5.623, 12.901], [5.848, 9.544, 6.332], [5.423, 7.149, 2.406], [7.385, 12.677, 0.255], [2.904, 11.799, 10.617], [10.173, 5.471, 4.54], [4.355, 6.781, 7.69], [1.026, 2.735, 10.856], [1.335, 1.662, 3.122], [11.939, 5.544, 10.612], [4.567, 10.755, 13.894], [13.581, 7.234, 6.754], [8.691, 10.222, 8.36], [8.485, 3.607, 10.008], [5.748, 10.171, 9.389], [9.792, 12.995, 3.228], [13.967, 12.888, 8.659], [10.834, 12.425, 10.312], [13.111, 13.384, 2.2], [5.372, 6.629, 12.953], [7.325, 2.16, 13.26], [4.625, 3.678, 2.296], [7.286, 1.369, 2.655], [4.659, 0.118, 12.445], [13.213, 14.041, 11.953], [3.264, 11.872, 5.256], [10.656, 2.189, 6.571], [3.866, 4.859, 10.383], [4.197, 13.686, 2.184], [2.827, 4.266, 5.562], [1.164, 5.426, 12.675], [12.367, 9.787, 8.454], [1.172, 4.837, 2.299], [13.375, 7.137, 3.278], [12.568, 7.706, 13.548], [10.337, 8.908, 11.195], [11.201, 9.055, 5.143], [13.594, 2.75, 0.087], [7.999, 14.02, 10.927], [7.909, 8.538, 13.872], [10.767, 10.894, 14.147], [13.579, 3.931, 5.486], [10.735, 12.542, 6.703], [7.377, 7.117, 10.116], [13.279, 9.821, 1.785], [11.64, 1.605, 8.284], [9.95, 6.889, 7.906], [2.643, 2.587, 14.063]], "Si": [[11.585, 9.052, 0.759], [11.235, 0.175, 2.368], [1.153, 2.907, 1.4], [3.175, 6.647, 9.452], [1.759, 4.742, 10.751], [0.998, 3.304, 12.914], [6.103, 5.159, 2.776], [3.641, 9.983, 9.788], [2.158, 10.312, 4.315], [12.941, 12.52, 10.502]]}}, "structure_relaxed_by_dft": {"cubic_cell_side_angstrom": 14.28, "positions_angstrom": {"Ge": [[5.758, 0.099, 3.68], [9.324, 8.354, 9.558], [5.387, 11.211, 4.898], [12.811, 11.821, 0.733], [10.824, 11.272, 8.551], [13.577, 8.648, 4.98], [11.25, 7.123, 3.657], [6.899, 0.007, 13.021], [1.151, 3.636, 4.158], [12.5, 13.945, 7.455], [10.316, 4.321, 11.454], [6.753, 6.935, 0.536], [6.86, 8.2, 12.08], [3.856, 8.821, 6.834], [14.253, 12.409, 13.143], [12.47, 2.083, 5.171], [3.672, 12.415, 12.811], [4.214, 11.503, 1.818], [11.796, 8.199, 7.271], [8.586, 14.083, 1.68], [11.17, 7.056, 12.272], [8.739, 1.907, 11.64], [4.591, 3.457, 4.386]], "S": [[3.37, 8.382, 11.071], [7.773, 5.128, 1.389], [2.851, 8.379, 4.88], [1.038, 6.348, 9.447], [2.212, 10.557, 2.228], [6.383, 10.338, 11.45], [13.584, 0.189, 5.574], [10.268, 0.761, 0.59], [1.909, 13.144, 13.981], [4.664, 1.376, 5.151], [11.559, 2.162, 3.152], [10.194, 8.217, 2.002], [0.228, 10.667, 5.077], [2.553, 10.094, 8.115], [6.732, 12.953, 5.132], [14.023, 10.933, 11.479], [5.82, 10.418, 2.871], [10.913, 2.281, 12.079], [6.37, 4.767, 4.775], [9.621, 5.687, 13.086], [5.904, 9.634, 6.38], [5.414, 7.188, 2.304], [7.449, 12.751, 0.3], [3.018, 11.943, 10.726], [10.31, 5.542, 4.566], [4.315, 6.889, 7.839], [0.891, 2.923, 10.935], [1.28, 1.656, 3.087], [12.036, 5.587, 10.799], [4.644, 10.816, 14.0], [13.768, 7.307, 6.763], [8.854, 10.257, 8.454], [8.54, 3.644, 10.23], [5.834, 10.264, 9.476], [9.875, 13.119, 3.243], [14.081, 12.999, 8.717], [10.983, 12.501, 10.394], [13.184, 13.559, 2.11], [5.509, 6.669, 12.982], [7.407, 2.137, 13.446], [4.629, 3.703, 2.193], [7.289, 1.344, 2.653], [4.716, 0.103, 12.648], [13.358, 14.148, 12.041], [3.302, 11.931, 5.254], [10.755, 2.166, 6.623], [3.761, 4.992, 10.525], [4.19, 13.709, 2.189], [2.824, 4.264, 5.491], [1.092, 5.516, 12.869], [12.546, 9.852, 8.525], [1.104, 4.831, 2.277], [13.513, 7.254, 3.274], [12.67, 7.799, 13.735], [10.509, 8.974, 11.329], [11.342, 9.139, 5.222], [13.618, 2.793, 0.074], [8.112, 14.115, 11.123], [8.013, 8.611, 13.973], [10.86, 10.993, 14.265], [13.694, 3.91, 5.515], [10.841, 12.598, 6.775], [7.566, 7.169, 10.212], [13.377, 9.959, 1.809], [11.73, 1.576, 8.334], [10.174, 6.925, 8.034], [2.533, 2.579, 14.123]], "Si": [[11.682, 9.163, 0.797], [11.296, 0.188, 2.368], [1.074, 2.906, 1.364], [3.131, 6.807, 9.612], [1.652, 4.925, 10.911], [0.893, 3.388, 13.022], [6.091, 5.197, 2.699], [3.73, 10.116, 9.902], [2.208, 10.354, 4.337], [13.09, 12.636, 10.574]]}}, "run_times": ["melt and quench on a learned NEP in LAMMPS, and an anneal on PET-MAD-S 1.6, 6 runs (100 atoms): 1,232 to 1,411 s each on 4 vCPUs (AMD EPYC).", "r²SCAN+rVV10 relaxation in VASP, 6 runs (100 atoms): 283 to 2,435 s each on 16 vCPUs (AMD EPYC).", "r²SCAN response to a field in VASP, 4 runs (100 atoms): 799 to 3,247 s each on 16 vCPUs (AMD EPYC, Intel Xeon).", "r²SCAN+rVV10 force constants in VASP, 4 runs (100 atoms): 664 to 1,043 s each on 16 vCPUs (AMD EPYC).", "r²SCAN+rVV10 elastic constants in VASP, 6 runs (100 atoms): 967 to 2,715 s each on 16 vCPUs (AMD EPYC, Intel Xeon).", "HSE06 levels in VASP, 4 runs (100 atoms): 170 to 232 s each on 16 vCPUs (AMD EPYC).", "r²SCAN optical spectrum in VASP, 4 runs (100 atoms): 602 to 845 s each on 16 vCPUs (AMD EPYC)."]}